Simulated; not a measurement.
{"formula": "Ba2CaWN4", "space_group": "Fddd", "property": "Seebeck coefficient against doping and temperature", "of": {"carriers": "holes"}, "method": {"name": "Boltzmann equation at a constant relaxation time, on r²SCAN's bands with spin–orbit coupling", "program": "The DFT code and BoltzTraP2 26.3.1", "known_error": "In our only tests with gaps over 1 eV in r²SCAN, on three oxides and TiCoSb, whose gaps reach 2.2 eV, it fell short of all 14 measured coefficients, typically by a third. Our checks add no k-points between the lines that a note describes, so a value can occasionally be off by several times what they show, above all where many bands cross near an edge, as in a supercell."}, "notes": ["Each mass is that of one parabolic band with as many holes and the same conductivity or Seebeck coefficient.", "The values without an axis are for grains of all orientations side by side.", "While one sign of carrier conducts, the coefficient depends on how the relaxation time changes with energy, and not on its length. The second set of values has scattering in proportion to the density of states, which in doped crystals missed measurements by more, nearly always falling short, and sometimes had the wrong sign.", "The highest power factor is sought among the dopings of 10¹⁷ to 10²¹ per cm³ that give the coefficient the carriers' own sign, and leave the Fermi level within 0.5 eV of the gap.", "Doping only moves the Fermi level in the static crystal's bands, which is crude at 10²¹ per cm³. Phonon drag and polarons are left out, and whether the crystal can be so doped or so heated isn't calculated.", "The remaining notes are on the crystal's structure and ground state.", "A real form can lie above another if it is made at high pressure or temperature. DFT can also misrank two forms, as r²SCAN puts rutile above anatase, and hcp Co above bcc.", "The gap in r²SCAN is typically 20 to 30% too narrow, by our tests."], "structure": {"origin_choice": 2, "cell": {"a": 10.842, "b": 11.998, "c": 17.967}, "sites": [["Ba", "16e", 0.3049, 0.125, 0.125], ["Ba", "16g", 0.125, 0.125, 0.5133], ["Ca", "16g", 0.125, 0.125, 0.2859], ["W", "16f", 0.125, 0.3825, 0.125], ["N", "32h", 0.0147, 0.0261, 0.3828], ["N", "32h", 0.1163, 0.2919, 0.2093]], "relaxed_in": "r²SCAN", "starting_structure": "a measured one from the Crystallography Open Database"}, "values": {"net_doping_per_cm3": [1e+18, 1e+19, 1e+20, 1e+21], "seebeck_coefficient_microvolt_per_K": {"300 K": [602, 405, 216, 66], "600 K": [687, 489, 292, 106], "900 K": [726, 528, 330, 136]}, "seebeck_coefficient_with_scattering_by_density_of_states_microvolt_per_K": {"300 K": [541, 345, 161, 40], "600 K": [634, 436, 242, 67], "900 K": [680, 482, 285, 94]}, "seebeck_coefficient_by_axis_microvolt_per_K": {"a": {"300 K": [613, 416, 229, 72], "600 K": [695, 497, 300, 106], "900 K": [728, 529, 331, 131]}, "b": {"300 K": [603, 405, 217, 68], "600 K": [688, 490, 294, 107], "900 K": [727, 529, 331, 136]}, "c": {"300 K": [586, 388, 197, 47], "600 K": [668, 470, 274, 101], "900 K": [721, 523, 326, 144]}}, "conductivity_over_relaxation_time_1e18_per_ohm_m_s": {"300 K": [0.018, 0.18, 1.7, 15], "600 K": [0.015, 0.15, 1.5, 12], "900 K": [0.012, 0.12, 1.2, 9.7]}, "conductivity_over_relaxation_time_by_axis_1e18_per_ohm_m_s": {"a": {"300 K": [0.018, 0.18, 1.7, 17], "600 K": [0.016, 0.16, 1.6, 14], "900 K": [0.013, 0.13, 1.3, 11]}, "b": {"300 K": [0.024, 0.24, 2.3, 20], "600 K": [0.02, 0.2, 2.0, 17], "900 K": [0.016, 0.16, 1.6, 13]}, "c": {"300 K": [0.012, 0.12, 1.2, 7.0], "600 K": [0.0088, 0.088, 0.84, 6.1], "900 K": [0.0066, 0.066, 0.64, 5.1]}}, "fermi_level_below_the_valence_band_top_eV": {"300 K": [-0.12, -0.06, 0.01, 0.13], "600 K": [-0.29, -0.17, -0.05, 0.11], "900 K": [-0.49, -0.32, -0.13, 0.08]}, "conductivity_mass_in_electron_masses": {"300 K": [1.6, 1.6, 1.6, 1.9], "600 K": [1.9, 1.9, 1.9, 2.3], "900 K": [2.4, 2.4, 2.4, 2.9]}, "seebeck_mass_in_electron_masses": {"300 K": [2.3, 2.3, 2.4, 2.3], "600 K": [2.2, 2.2, 2.2, 1.9], "900 K": [2.0, 2.0, 2.0, 1.8]}, "highest_power_factor_over_relaxation_time_1e10_W_per_m_K2_s": {"300 K": 9.6, "600 K": 18, "900 K": 20}, "doping_at_that_power_factor_per_cm3": {"300 K": 3e+20, "600 K": 4e+20, "900 K": 5e+20}, "seebeck_coefficient_at_that_power_factor_microvolt_per_K": {"300 K": 140, "600 K": 176, "900 K": 187}, "gap_of_these_bands_eV": 2.29}, "ground_state": {"method": "r²SCAN", "program": "dft", "energy_above_hull_meV_per_atom": 12, "magnetic_order": "none"}, "notes_on_the_results": {"notes": ["The bands have a gap of 2.29 eV, against a gap of 2.29 eV without spin–orbit coupling.", "Within 0.3 eV of their top, the valence bands have maxima at a point near k = (0.88, 0, 0) (2 valleys), at the zone-boundary point k = (1, 0, 0) (one valley, 0.02 eV lower), at Γ (one valley, 0.27 eV lower), at the zone-boundary point k = (0, 0, 1) (one valley, shared by 2 bands, 0.27 eV lower) and further off at other points. Here k is in the reciprocal axes of the conventional cell. Valleys with a barrier of under 15 meV between them count as one. Where two bands cross, the interpolation can make the crossing look like a valley.", "The sums count the calculated bands' states within 1.2 eV of the band edges, with BoltzTraP2's limit on the Fermi function's argument (fd._FD_XMAX) set to 60. For the second set, our script finds the mean squared velocity at each energy in bins of 0.005 meV, on up to eight randomly shifted k-meshes.", "BoltzTraP2 interpolated the bands from 321 k-points that symmetry leaves distinct, and misses further points near the edges by about 1 meV. The crystal's lattice planes lie up to 9.0 Å apart, so each k-point near a band edge was put on a line of 12 across the zone, at right angles to those planes. As a check, the sums were repeated with lines of half as many, and with a Fourier series that is smoother from one line to the next, each time with other random shifts. That changes the given tables of Seebeck coefficients and conductivities by 1% or less, with a coefficient's size taken as at least 86 μV/K and at most 500.", "The remaining notes are on the crystal's structure and ground state.", "The crystal lies 12 meV per atom above another structure of this formula, one built by analogy with a form of Ba₂CaMoN₄, in space group Pbca."]}, "run_times": {"this_property": ["r²SCAN+SOC single point with band energies, 3 runs (32 atoms, 3×3×3 k-mesh): from 42 s (bands at 18 k-points) to 2.0 min (bands at 101 k-points) on 16 vCPUs (AMD EPYC), summing to 4.0 min.", "r²SCAN+SOC single point with band energies, 2 runs (32 atoms, 3×3×3 k-mesh): 4.7 min (bands at 91 k-points) and 7.2 min (bands at 90 k-points) on 16 vCPUs (Intel Xeon).", "BoltzTraP2, band interpolation and Boltzmann transport, 3 runs (32 atoms, 23 bands): from 15 s (216 irreducible k-points) to 18 s (321 irreducible k-points) on 4 vCPUs (AMD EPYC), summing to 49 s.", "BoltzTraP2, band interpolation and search for valleys (32 atoms, 23 bands, 146 irreducible k-points): 2 s on 4 vCPUs (AMD EPYC).", "Together these used 4.3 vCPU-hours."]}}